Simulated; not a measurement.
{"subject": "A step of wet etching: the Ta–N bond of TaO(OH)₂–NHTaO(OH)₂, attacked in water by HO₂⁻, keeping its O–O bond, with 3 further water molecules", "context": "The cluster is a free molecule that stands for one site of the oxidised surface of a nitride of Ta, with no lattice to hold it. A metal starts with at most four neighbours here, fewer than it has in many solids, and so may react far more easily than its film. Its levels include its uptake of water, which is taken to be fast, so they aren't like for like with a nonmetal's. It can take up only the case's own few waters, which it shares with any second metal, so it may still have too few. The etchant is met in the SC-1 clean. Clusters and etchants are crossed systematically, so this needn't be a workable etch, and one step's rate isn't a film's etch rate.", "cluster_smiles": "[O]=[Ta]([OH])([OH])[NH:2][Ta:1](=[O])([OH])[OH]", "etchant_smiles": "[O-:3]O", "numbered_atoms": "1 is the centre, 2 leaves it, and 3 or an atom like it attacks. Protons on N, O, S and halogens are free to move, so the names are of the starting forms.", "total_charge": -1, "method": {"search": "A learned potential (OrbMol-v2), with a correction for the solvent that we fitted to DFT, searched at random for the complexes, intermediates and saddles, with protons passing directly or by way of the other molecules. It kept only paths on which the named etchant breaks the named bond, though a water may bind the centre too, and which leave the cluster's other bonds whole. So an attack by another of the molecules, on another bond or on a capping group may be faster. It also left out structures with a further bridge to a metal, which can be much lower. Most of that search ran on a quicker network that we taught to copy the potential, which then refined the lowest. A second search tried more of the waters on each metal, and other ways of sharing them and their protons, at the minima and saddles of the likelier paths, and a third did so again at those that then seemed to decide the barrier. DFT converged those that seemed clearly lower, and ωB97M-V chose among them. B3LYP-D4 binds each of a metal's ligands about 10 kJ/mol more weakly than ωB97M-V. That, and its liking for H₃O⁺, were then allowed for in choosing those forms, the paths and the side wells. All structures are closed shells, so no path by way of radicals, or of the solid's own electrons and holes, was searched.", "structures_and_vibrations": "B3LYP-D4 in PySCF, in a C-PCM continuum of water with SMD's radii (but at least 2 Å for metals), then converged the lowest candidates, followed each saddle downhill to both its ends by relaxations in short steps, and gave the vibrations, by differences of its forces. Its basis is def2-SVP on H to F, and def2-TZVP on heavier atoms without the main groups' f functions, with diffuse functions on N, chalcogens and halogens. Every structure, vibration and energy here is from DFT or beyond. ", "energies": "Final energies are single points by PySCF, in the def2-TZVPD basis with density fitting, in SMD's continuum of water at 25 °C, with SMD18's radii for Br and I and at least 2 Å for each metal. Elements past Kr have def2's scalar-relativistic core potentials, and there is no other relativity, no spin–orbit coupling and no counterpoise correction. The second continuum is C-PCM, with 1.2 times the van der Waals radii (1.32 Å for H, and at least 2.4 Å for metals) and no surface tensions. The values in a vacuum are on the same structures. There most ions with two or more negative charges don't bind their last electrons, which only the basis holds in. CCSD(T) is a composite estimate of its basis limit in a vacuum, with ωB97M-V's solvation energy added: Hartree–Fock in quadruple zeta, MP2's correlation extrapolated from triple and quadruple zeta (both by PySCF), and Psi4's DLPNO-CCSD(T) less its local MP2 in triple zeta, with its normal cut-offs, but for a tight one on pairs and looser ones on triples. The bases are jun-cc-pV(n+d)Z for H, B to F and Al to Cl, cc-pwCVnZ for the d block, and aug-cc-pwCVnZ less its highest diffuse shell for the heavier p block, with core potentials from Cu on. The d block's outer cores and the heavier p block's d shells are correlated, and other cores are frozen. On 14 small reactions of ours, the local approximation was 0.014 eV (0.6% of their mean size) from canonical CCSD(T) on average, and at most 0.04 eV (3%), and bound every complex a little too weakly.", "charges_and_bond_orders": "Charges, Wiberg's bond orders (both in intrinsic atomic orbitals) and frontier levels are ωB97M-V's in SMD. Atoms are numbered by their lines in that point's own structure, and angles are in degrees.", "free_energies": "A free energy adds to each method's energy the zero-point and thermal terms of a rigid rotor and harmonic oscillator, with Grimme's free-rotor entropy for soft modes, at 1 mol/L. Each state is the lowest arrangement that was found for it, with no symmetry number or entropy of conformers, so values are for one bond. Changes of conformer and of hydrogen bonds, the moves of protons away from an intermediate's centre or within the reactants' and products' complexes, and a metal's uptake of water are all taken to be fast.", "barriers_and_rates": "The barrier is the largest rise in free energy along the path, from the separate reactants, their complex, or any intermediate that is reached before that rise's top. B3LYP-D4, with estimated thermal terms, judges which minima off the path are so reached. But where such a minimum seemed deep enough to raise the barrier, and its way in lay within about 30 kJ/mol of that top, ωB97M-V at 25 °C settles it for all methods. Every method's barrier is along the path that is lowest by ωB97M-V, which needn't be its own lowest. Rates are Eyring's, with no tunnelling or recrossing. The continuum is that of pure water at 25 °C at every temperature, which is a rough stand-in for a hot or concentrated bath, and its own entropy is counted in the energy. Bringing molecules together costs a gas's entropy here, so a barrier from the separate reactants probably grows too fast with temperature, by roughly 15 kJ/mol in 100 K, and these rates give no reliable activation energy."}, "known_errors": "These calculations missed their check against measurements, in every method. On 31 measured rates of molecules in water, ωB97M-V's barriers are 13 kJ/mol (17%) off on average, which is over a hundredfold in rate. It orders 49 of 53 clearly different pairs of molecules' rates rightly, but its differences are about as far off as the measured ones are large. Against 19 etch rates of Si, Ge and their compounds, each taken as one site's barrier, it's 27 kJ/mol (30%) off, and orders only 16 of 21 clear pairs rightly, so it doesn't predict selectivities. Its 22 activation energies are 30 kJ/mol (51%) too low on average. No molecule tested an oxidation, fluoride's attack on Si, or any bond of Si or Ge but Si–O, and nothing tested HfO₂, ZrO₂, a low-k film or any III–V compound but AlN. For metals, ωB97M-V's barriers are 15 kJ/mol (29%) too low on average for eight exchanges on dissolved Al and Ga. Against nine etch rates of metals' oxides they are 44 (54%) too low, and order only 8 of 14 clear pairs rightly. In our own tests, three new searches in place of the one, with an earlier and less thorough way of following them up, moved 102 barriers by 4 kJ/mol (6%) on average, 13 of them by over 10, and by at most 26. Converging and vibrating the structures again in a triple-zeta basis on every atom moved 21 smaller cases' barriers by 1.2 kJ/mol (1.4%) on average, and by at most 4. The forces leave out the grid's response. Adding it, on a finer grid, moved 34 structures' free energies by 0.3 kJ/mol on average (0.4% of a typical barrier), and by at most 3.", "separate_reactants": {"about": "The zero of every level is the cluster alone at 1 mol/L, and the etchant together with its waters at 1 mol/L, each in the continuum. Its metal has taken up no more water there, so the other levels include any that it then binds. The etchant's waters are arranged as in a further search, for forms with fewer hydrogen bonds, whose softer vibrations lower the free energy. ", "cluster": {"centre": "Ta6", "centre's_charge": 1.95, "centre's_neighbours": [{"atoms": "Ta6–N5", "group": "NH(Ta), which leaves", "length_ang": 2.019, "bond_order": 0.9, "charge": -1.04, "hydrogen_bonds_accepted": 0}, {"atoms": "Ta6–O7", "group": "O", "length_ang": 1.756, "bond_order": 1.75, "charge": -0.79, "hydrogen_bonds_accepted": 0, "angle_from_the_leaving_atom": 105}, {"atoms": "Ta6–O8", "group": "OH", "length_ang": 1.929, "bond_order": 0.9, "charge": -0.82, "hydrogen_bonds_accepted": 0, "angle_from_the_leaving_atom": 110}, {"atoms": "Ta6–O9", "group": "OH", "length_ang": 1.929, "bond_order": 0.9, "charge": -0.82, "hydrogen_bonds_accepted": 0, "angle_from_the_leaving_atom": 110}], "highest_filled_eV": -10.154, "lowest_empty_eV": 0.555, "imaginary_modes_counted_as_real_per_cm": ["8i"]}, "etchant_with_its_waters": {"molecules": "HO₂⁻ + 3 H₂O", "highest_filled_eV": -8.871, "imaginary_modes_counted_as_real_per_cm": ["54i"]}}, "mechanism": "binding first: the metal takes a new group, beside its waters or in place of one, and the bond breaks afterwards", "lowest_path_found": [{"point": "the reactants' complex", "molecules": "Ta₂H₁₀NO₉⁻ + H₂O₂", "free_energy_at_25_C_kJ_per_mol": {"ωB97M-V": -146.5, "PBE0-D3(BJ)": -126.4, "r²SCAN-D4": -142.4, "LC-ωPBE-D3(BJ)": -150.0, "ωB97M-V in C-PCM": -174.8}, "energy_without_thermal_terms_by_ωB97M-V_kJ_per_mol": -249.7, "centre": "Ta6", "centre's_charge": 1.9, "centre's_neighbours": [{"atoms": "Ta6–N5", "group": "NH₂(Ta), which leaves", "length_ang": 2.202, "bond_order": 0.52, "charge": -0.96, "hydrogen_bonds_accepted": 0}, {"atoms": "Ta6–O7", "group": "O", "length_ang": 1.773, "bond_order": 1.68, "charge": -0.83, "hydrogen_bonds_accepted": 0, "angle_from_the_leaving_atom": 108}, {"atoms": "Ta6–O8", "group": "OH", "length_ang": 1.97, "bond_order": 0.82, "charge": -0.85, "hydrogen_bonds_accepted": 0, "angle_from_the_leaving_atom": 146}, {"atoms": "Ta6–O9", "group": "OH", "length_ang": 1.96, "bond_order": 0.84, "charge": -0.88, "hydrogen_bonds_accepted": 0, "angle_from_the_leaving_atom": 81}, {"atoms": "Ta6–O13", "group": "OH", "length_ang": 2.036, "bond_order": 0.64, "charge": -0.85, "hydrogen_bonds_accepted": 1, "angle_from_the_leaving_atom": 81}]}, {"point": "saddle 1", "what": "Between the two ends of its descents, Ta6–O11 forms.", "unstable_mode_per_cm": "70i", "that_mode_mostly_changes": ["Ta6–O11"], "free_energy_at_25_C_kJ_per_mol": {"ωB97M-V": -132.4, "PBE0-D3(BJ)": -108.8, "r²SCAN-D4": -125.3, "LC-ωPBE-D3(BJ)": -134.4, "ωB97M-V in C-PCM": -168.7}, "energy_without_thermal_terms_by_ωB97M-V_kJ_per_mol": -234.8, "centre": "Ta6", "centre's_charge": 1.93, "centre's_neighbours": [{"atoms": "Ta6–N5", "group": "NH₂(Ta), which leaves", "length_ang": 2.199, "bond_order": 0.51, "charge": -0.97, "hydrogen_bonds_accepted": 0}, {"atoms": "Ta6–O7", "group": "O", "length_ang": 1.765, "bond_order": 1.71, "charge": -0.81, "hydrogen_bonds_accepted": 0, "angle_from_the_leaving_atom": 105}, {"atoms": "Ta6–O8", "group": "OH", "length_ang": 2.028, "bond_order": 0.64, "charge": -0.86, "hydrogen_bonds_accepted": 1, "angle_from_the_leaving_atom": 79}, {"atoms": "Ta6–O9", "group": "OH", "length_ang": 2.005, "bond_order": 0.7, "charge": -0.84, "hydrogen_bonds_accepted": 1, "angle_from_the_leaving_atom": 84}, {"atoms": "Ta6–O11", "group": "OH(O)", "length_ang": 3.285, "bond_order": 0.03, "charge": -0.46, "hydrogen_bonds_accepted": 0, "angle_from_the_leaving_atom": 87}, {"atoms": "Ta6–O13", "group": "OH", "length_ang": 1.962, "bond_order": 0.85, "charge": -0.84, "hydrogen_bonds_accepted": 0, "angle_from_the_leaving_atom": 150}]}, {"point": "intermediate 1", "what": "an intermediate with the bond whole, and a new group other than water on the metal", "molecules": "Ta₂H₁₂NO₁₁⁻", "free_energy_at_25_C_kJ_per_mol": {"ωB97M-V": -156.7, "PBE0-D3(BJ)": -127.2, "r²SCAN-D4": -150.8, "LC-ωPBE-D3(BJ)": -159.6, "ωB97M-V in C-PCM": -206.8}, "energy_without_thermal_terms_by_ωB97M-V_kJ_per_mol": -254.5, "centre": "Ta6", "centre's_charge": 1.87, "centre's_neighbours": [{"atoms": "Ta6–N5", "group": "NH₂(Ta), which leaves", "length_ang": 2.241, "bond_order": 0.46, "charge": -0.97, "hydrogen_bonds_accepted": 0}, {"atoms": "Ta6–O7", "group": "O", "length_ang": 1.772, "bond_order": 1.7, "charge": -0.81, "hydrogen_bonds_accepted": 0, "angle_from_the_leaving_atom": 97}, {"atoms": "Ta6–O8", "group": "OH", "length_ang": 1.974, "bond_order": 0.81, "charge": -0.85, "hydrogen_bonds_accepted": 0, "angle_from_the_leaving_atom": 84}, {"atoms": "Ta6–O9", "group": "OH", "length_ang": 2.044, "bond_order": 0.61, "charge": -0.84, "hydrogen_bonds_accepted": 2, "angle_from_the_leaving_atom": 80}, {"atoms": "Ta6–O11", "group": "OH(O)", "length_ang": 2.483, "bond_order": 0.18, "charge": -0.43, "hydrogen_bonds_accepted": 0, "angle_from_the_leaving_atom": 88}, {"atoms": "Ta6–O13", "group": "OH", "length_ang": 1.993, "bond_order": 0.78, "charge": -0.87, "hydrogen_bonds_accepted": 0, "angle_from_the_leaving_atom": 166}]}, {"point": "saddle 2", "what": "Between the two ends of its descents, H17 moves from O11 to O3.", "unstable_mode_per_cm": "362i", "that_mode_mostly_changes": ["O11–H17", "O3–H17"], "free_energy_at_25_C_kJ_per_mol": {"ωB97M-V": -145.0, "PBE0-D3(BJ)": -118.1, "r²SCAN-D4": -145.1, "LC-ωPBE-D3(BJ)": -148.7, "ωB97M-V in C-PCM": -193.2}, "energy_without_thermal_terms_by_ωB97M-V_kJ_per_mol": -242.4, "centre": "Ta6", "centre's_charge": 1.87, "centre's_neighbours": [{"atoms": "Ta6–N5", "group": "NH₂(Ta), which leaves", "length_ang": 2.253, "bond_order": 0.45, "charge": -0.97, "hydrogen_bonds_accepted": 0}, {"atoms": "Ta6–O7", "group": "O", "length_ang": 1.778, "bond_order": 1.68, "charge": -0.83, "hydrogen_bonds_accepted": 0, "angle_from_the_leaving_atom": 95}, {"atoms": "Ta6–O8", "group": "OH", "length_ang": 2.033, "bond_order": 0.65, "charge": -0.87, "hydrogen_bonds_accepted": 1, "angle_from_the_leaving_atom": 84}, {"atoms": "Ta6–O9", "group": "OH", "length_ang": 1.985, "bond_order": 0.8, "charge": -0.86, "hydrogen_bonds_accepted": 0, "angle_from_the_leaving_atom": 164}, {"atoms": "Ta6–O11", "group": "O(O)", "length_ang": 2.361, "bond_order": 0.25, "charge": -0.52, "hydrogen_bonds_accepted": 1, "angle_from_the_leaving_atom": 82}, {"atoms": "Ta6–O14", "group": "OH", "length_ang": 2.016, "bond_order": 0.7, "charge": -0.86, "hydrogen_bonds_accepted": 1, "angle_from_the_leaving_atom": 84}], "other_changing_bonds": [{"atoms": "O3–H17", "length_ang": 1.15, "bond_order": 0.48}, {"atoms": "O11–H17", "length_ang": 1.267, "bond_order": 0.36}]}, {"point": "intermediate 2", "what": "an intermediate with the bond whole, and a new group other than water on the metal", "molecules": "Ta₂H₁₂NO₁₁⁻", "free_energy_at_25_C_kJ_per_mol": {"ωB97M-V": -179.2, "PBE0-D3(BJ)": -149.3, "r²SCAN-D4": -183.3, "LC-ωPBE-D3(BJ)": -182.9, "ωB97M-V in C-PCM": -238.4}, "energy_without_thermal_terms_by_ωB97M-V_kJ_per_mol": -273.0, "centre": "Ta6", "centre's_charge": 1.94, "centre's_neighbours": [{"atoms": "Ta6–N5", "group": "NH₂(Ta), which leaves", "length_ang": 2.239, "bond_order": 0.46, "charge": -0.97, "hydrogen_bonds_accepted": 0}, {"atoms": "Ta6–O7", "group": "OH", "length_ang": 1.977, "bond_order": 0.81, "charge": -0.85, "hydrogen_bonds_accepted": 0, "angle_from_the_leaving_atom": 169}, {"atoms": "Ta6–O8", "group": "OH", "length_ang": 1.985, "bond_order": 0.82, "charge": -0.84, "hydrogen_bonds_accepted": 0, "angle_from_the_leaving_atom": 96}, {"atoms": "Ta6–O9", "group": "OH", "length_ang": 2.047, "bond_order": 0.64, "charge": -0.85, "hydrogen_bonds_accepted": 1, "angle_from_the_leaving_atom": 83}, {"atoms": "Ta6–O10", "group": "OH(O)", "length_ang": 2.187, "bond_order": 0.37, "charge": -0.41, "hydrogen_bonds_accepted": 0, "angle_from_the_leaving_atom": 85}, {"atoms": "Ta6–O11", "group": "O(O)", "length_ang": 2.033, "bond_order": 0.64, "charge": -0.5, "hydrogen_bonds_accepted": 0, "angle_from_the_leaving_atom": 84}, {"atoms": "Ta6–O13", "group": "OH", "length_ang": 2.021, "bond_order": 0.71, "charge": -0.89, "hydrogen_bonds_accepted": 0, "angle_from_the_leaving_atom": 88}]}, {"point": "saddle 3", "what": "Between the two ends of its descents, Ta6–O10 goes from 2.19 to 2.07 Å and H26 moves from O10 to O12.", "unstable_mode_per_cm": "152i", "that_mode_mostly_changes": ["O12–H26", "O10–H26"], "free_energy_at_25_C_kJ_per_mol": {"ωB97M-V": -180.2, "PBE0-D3(BJ)": -151.2, "r²SCAN-D4": -185.5, "LC-ωPBE-D3(BJ)": -184.6, "ωB97M-V in C-PCM": -239.1}, "energy_without_thermal_terms_by_ωB97M-V_kJ_per_mol": -272.5, "note": "By ωB97M-V, with the thermal terms, it lies under a neighbouring minimum, and so is no barrier from that side.", "centre": "Ta6", "centre's_charge": 1.94, "centre's_neighbours": [{"atoms": "Ta6–N5", "group": "NH₂(Ta), which leaves", "length_ang": 2.245, "bond_order": 0.46, "charge": -0.97, "hydrogen_bonds_accepted": 0}, {"atoms": "Ta6–O7", "group": "OH", "length_ang": 1.979, "bond_order": 0.81, "charge": -0.85, "hydrogen_bonds_accepted": 0, "angle_from_the_leaving_atom": 170}, {"atoms": "Ta6–O8", "group": "OH", "length_ang": 1.989, "bond_order": 0.81, "charge": -0.85, "hydrogen_bonds_accepted": 0, "angle_from_the_leaving_atom": 95}, {"atoms": "Ta6–O9", "group": "OH", "length_ang": 2.05, "bond_order": 0.64, "charge": -0.85, "hydrogen_bonds_accepted": 1, "angle_from_the_leaving_atom": 83}, {"atoms": "Ta6–O10", "group": "OH(O)", "length_ang": 2.168, "bond_order": 0.4, "charge": -0.42, "hydrogen_bonds_accepted": 0, "angle_from_the_leaving_atom": 85}, {"atoms": "Ta6–O11", "group": "O(O)", "length_ang": 2.03, "bond_order": 0.65, "charge": -0.5, "hydrogen_bonds_accepted": 0, "angle_from_the_leaving_atom": 84}, {"atoms": "Ta6–O13", "group": "OH", "length_ang": 2.022, "bond_order": 0.71, "charge": -0.89, "hydrogen_bonds_accepted": 0, "angle_from_the_leaving_atom": 88}], "other_changing_bonds": [{"atoms": "O10–H26", "length_ang": 1.121, "bond_order": 0.51}, {"atoms": "O12–H26", "length_ang": 1.303, "bond_order": 0.33}]}, {"point": "intermediate 3", "what": "an intermediate with the bond whole, and a new group other than water on the metal", "molecules": "Ta₂H₁₂NO₁₁⁻", "free_energy_at_25_C_kJ_per_mol": {"ωB97M-V": -196.6, "PBE0-D3(BJ)": -166.4, "r²SCAN-D4": -195.5, "LC-ωPBE-D3(BJ)": -198.0, "ωB97M-V in C-PCM": -245.7}, "energy_without_thermal_terms_by_ωB97M-V_kJ_per_mol": -294.4, "centre": "Ta6", "centre's_charge": 1.93, "centre's_neighbours": [{"atoms": "Ta6–N5", "group": "NH₂(Ta), which leaves", "length_ang": 2.26, "bond_order": 0.46, "charge": -0.96, "hydrogen_bonds_accepted": 0}, {"atoms": "Ta6–O7", "group": "OH", "length_ang": 1.969, "bond_order": 0.82, "charge": -0.85, "hydrogen_bonds_accepted": 0, "angle_from_the_leaving_atom": 87}, {"atoms": "Ta6–O8", "group": "OH", "length_ang": 2.011, "bond_order": 0.73, "charge": -0.89, "hydrogen_bonds_accepted": 0, "angle_from_the_leaving_atom": 152}, {"atoms": "Ta6–O9", "group": "OH₂", "length_ang": 2.251, "bond_order": 0.34, "charge": -0.72, "hydrogen_bonds_accepted": 0, "angle_from_the_leaving_atom": 77}, {"atoms": "Ta6–O10", "group": "O(O)", "length_ang": 1.981, "bond_order": 0.75, "charge": -0.49, "hydrogen_bonds_accepted": 0, "angle_from_the_leaving_atom": 124}, {"atoms": "Ta6–O11", "group": "O(O)", "length_ang": 1.983, "bond_order": 0.74, "charge": -0.5, "hydrogen_bonds_accepted": 0, "angle_from_the_leaving_atom": 80}, {"atoms": "Ta6–O13", "group": "OH", "length_ang": 2.031, "bond_order": 0.65, "charge": -0.84, "hydrogen_bonds_accepted": 1, "angle_from_the_leaving_atom": 83}]}, {"point": "saddle 4", "what": "Between the two ends of its descents, Ta6–N5 breaks.", "unstable_mode_per_cm": "66i", "that_mode_mostly_changes": ["N5–Ta6"], "free_energy_at_25_C_kJ_per_mol": {"ωB97M-V": -131.9, "PBE0-D3(BJ)": -101.6, "r²SCAN-D4": -135.3, "LC-ωPBE-D3(BJ)": -128.8, "ωB97M-V in C-PCM": -184.3}, "energy_without_thermal_terms_by_ωB97M-V_kJ_per_mol": -218.8, "centre": "Ta6", "centre's_charge": 1.96, "centre's_neighbours": [{"atoms": "Ta6–N5", "group": "NH₂(Ta), which leaves", "length_ang": 3.202, "bond_order": 0.07, "charge": -0.95, "hydrogen_bonds_accepted": 0}, {"atoms": "Ta6–O7", "group": "OH", "length_ang": 2.051, "bond_order": 0.61, "charge": -0.84, "hydrogen_bonds_accepted": 1, "angle_from_the_leaving_atom": 86}, {"atoms": "Ta6–O8", "group": "OH", "length_ang": 1.987, "bond_order": 0.78, "charge": -0.87, "hydrogen_bonds_accepted": 0, "angle_from_the_leaving_atom": 76}, {"atoms": "Ta6–O9", "group": "OH", "length_ang": 1.945, "bond_order": 0.9, "charge": -0.81, "hydrogen_bonds_accepted": 0, "angle_from_the_leaving_atom": 165}, {"atoms": "Ta6–O10", "group": "O(O)", "length_ang": 2.022, "bond_order": 0.64, "charge": -0.54, "hydrogen_bonds_accepted": 0, "angle_from_the_leaving_atom": 109}, {"atoms": "Ta6–O11", "group": "O(O)", "length_ang": 2.019, "bond_order": 0.63, "charge": -0.52, "hydrogen_bonds_accepted": 1, "angle_from_the_leaving_atom": 66}, {"atoms": "Ta6–O14", "group": "OH", "length_ang": 1.957, "bond_order": 0.85, "charge": -0.84, "hydrogen_bonds_accepted": 0, "angle_from_the_leaving_atom": 74}]}, {"point": "the products' complex", "molecules": "TaH₈NO₅ + TaH₄O₆⁻", "free_energy_at_25_C_kJ_per_mol": {"ωB97M-V": -194.4, "PBE0-D3(BJ)": -174.4, "r²SCAN-D4": -199.9, "LC-ωPBE-D3(BJ)": -197.7, "ωB97M-V in C-PCM": -241.7}, "energy_without_thermal_terms_by_ωB97M-V_kJ_per_mol": -287.0, "centre": "Ta6", "centre's_charge": 1.95, "centre's_neighbours": [{"atoms": "Ta6–N5", "group": "NH₃(Ta), which leaves", "length_ang": 3.986, "bond_order": 0, "charge": -0.79, "hydrogen_bonds_accepted": 0}, {"atoms": "Ta6–O7", "group": "O", "length_ang": 1.793, "bond_order": 1.51, "charge": -0.85, "hydrogen_bonds_accepted": 1}, {"atoms": "Ta6–O8", "group": "OH", "length_ang": 1.966, "bond_order": 0.83, "charge": -0.85, "hydrogen_bonds_accepted": 0}, {"atoms": "Ta6–O9", "group": "OH", "length_ang": 1.975, "bond_order": 0.79, "charge": -0.9, "hydrogen_bonds_accepted": 0}, {"atoms": "Ta6–O11", "group": "O(O)", "length_ang": 2.093, "bond_order": 0.56, "charge": -0.55, "hydrogen_bonds_accepted": 1}, {"atoms": "Ta6–O14", "group": "OH", "length_ang": 1.979, "bond_order": 0.78, "charge": -0.87, "hydrogen_bonds_accepted": 0}]}], "barrier": {"at_25_C_kJ_per_mol": {"ωB97M-V": 64.7, "PBE0-D3(BJ)": 64.8, "r²SCAN-D4": 60.1, "LC-ωPBE-D3(BJ)": 69.2, "ωB97M-V in C-PCM": 61.3}, "range_over_the_methods_kJ_per_mol": 9.1, "that_range_as_percent_of_ωB97M-V's_barrier": 14, "by_ωB97M-V_it_runs": "from intermediate 3 to saddle 4", "its_parts_by_ωB97M-V_kJ_per_mol": {"energy_in_a_vacuum": 59.3, "the_continuum": 16.3, "zero_point_energy": -10.0, "thermal_enthalpy": 0.6, "minus_T_times_entropy": -1.6}, "the_same_rise_by_the_structures'_B3LYP-D4_kJ_per_mol": 62.8}, "rates": [{"celsius": 25, "barrier_by_ωB97M-V_kJ_per_mol": 64.7, "log10_of_the_rate_per_second_with_1_mol_per_L_of_etchant": {"ωB97M-V": 1.5, "PBE0-D3(BJ)": 1.4, "r²SCAN-D4": 2.3, "LC-ωPBE-D3(BJ)": 0.7, "ωB97M-V in C-PCM": 2.0}}, {"celsius": 80, "barrier_by_ωB97M-V_kJ_per_mol": 64.6, "log10_of_the_rate_per_second_with_1_mol_per_L_of_etchant": {"ωB97M-V": 3.3, "PBE0-D3(BJ)": 3.3, "r²SCAN-D4": 4.0, "LC-ωPBE-D3(BJ)": 2.6, "ωB97M-V in C-PCM": 3.8}}], "net_reaction": {"about": "That bond's reaction with the neutral reagent, between separate molecules in the continuum with no explicit water, each at 1 mol/L but for water, which is pure. Against eight measured equilibria, ωB97M-V's net reactions are 28 kJ/mol (109%) too favourable for the four in which HF replaces a borate's OH, and 6 (47%) off on average for the rest.", "smiles": "OO + [O]=[Ta]([OH])([OH])[NH][Ta](=[O])([OH])[OH] >> [NH2][Ta](=[O])([OH])[OH] + [O]=[Ta]([OH])([OH])[O]O", "free_energy_at_25_C_kJ_per_mol": {"ωB97M-V": -31.3, "PBE0-D3(BJ)": -27.4, "r²SCAN-D4": -38.4, "LC-ωPBE-D3(BJ)": -28.5, "CCSD(T)": -28.2, "ωB97M-V in C-PCM": -33.6}, "energy_without_thermal_terms_by_ωB97M-V_kJ_per_mol": -25.1}, "other_saddles_or_held_points": {"about": "These are the structures' own B3LYP-D4 energies, with no thermal terms, above the reactants' complex. None is on the paths above.", "list": [{"between": ["the products' complex", "intermediate 1"], "is_a_saddle": false, "energy_kJ_per_mol": 38.0, "changing_bonds_ang": ["N–Ta 3.79"]}, {"between": ["the products' complex", "intermediate 2"], "is_a_saddle": false, "energy_kJ_per_mol": 40.9, "changing_bonds_ang": ["N–Ta 3.79"]}, {"between": ["intermediate 1", "a side reaction's product"], "is_a_saddle": true, "energy_kJ_per_mol": 43.0, "changing_bonds_ang": ["Ta–O 2.99"]}, {"between": ["the reactants' complex", "intermediate 2"], "is_a_saddle": true, "energy_kJ_per_mol": 56.4, "changing_bonds_ang": ["Ta–O 3.21"]}]}, "starts_in_the_search": 24420, "series": ["MO(OH)₂–NHMO(OH)₂, in which what changes is the element M", "TaO(OH)₂–NHTaO(OH)₂ with each etchant"], "structures_ang": {"the separate cluster": ["O 1.448 -1.079 -2.802", "Ta 0.127 -0.381 -1.878", "O -1.469 -1.450 -2.061", "O -0.241 1.424 -2.452", "N 0.719 -0.368 0.050", "Ta -0.038 0.330 1.787", "O -1.573 1.060 1.346", "O -0.296 -1.123 3.030", "O 1.159 1.637 2.548", "H -1.533 -2.271 -2.574", "H 0.242 1.897 -3.149", "H 1.640 -0.805 0.201", "H -1.157 -1.457 3.326", "H 0.972 2.585 2.629"], "the reactants' complex": ["O 3.086 -0.489 1.551", "Ta 1.691 -0.847 0.526", "O 0.233 -1.163 1.896", "O 2.372 -0.273 -1.283", "N 0.867 1.275 0.560", "Ta -0.727 1.974 -0.788", "O -0.783 3.743 -0.687", "O -2.217 1.447 -1.966", "O 0.674 1.659 -2.122", "O -2.537 -1.121 0.284", "O -2.304 -1.770 1.553", "O -0.143 -1.327 -0.918", "O -1.891 1.366 0.768", "O 2.005 -2.785 0.255", "H 0.281 -0.665 2.724", "H 3.294 0.020 -1.326", "H 0.626 1.478 1.534", "H -0.151 -0.970 -1.819", "H 1.342 0.945 -1.968", "H -1.323 -1.595 1.710", "H -2.408 -0.141 0.500", "H -1.074 -1.280 -0.572", "H -1.591 1.419 1.686", "H 1.684 1.861 0.360", "H -2.394 0.512 -2.150", "H 1.387 -3.273 -0.310"], "saddle 1": ["O -3.129 -0.783 1.476", "Ta -1.808 -1.196 0.367", "O -0.225 -1.142 1.630", "O -2.761 -1.008 -1.372", "N -1.191 0.963 -0.064", "Ta 0.715 1.879 -0.669", "O 0.265 3.445 -1.347", "O 0.424 0.566 -2.186", "O 0.954 2.193 1.297", "O 2.582 0.246 2.102", "O 2.226 -0.549 0.948", "O -0.041 -1.751 -1.126", "O 2.662 1.775 -0.885", "O -1.955 -3.177 0.448", "H -0.382 -0.749 2.500", "H -2.281 -0.990 -2.213", "H -1.863 1.253 -0.782", "H 0.765 -2.103 -0.718", "H 0.248 2.463 1.900", "H 1.289 -0.842 1.180", "H 2.037 1.067 1.943", "H 0.235 -0.921 -1.623", "H 3.073 0.968 -0.532", "H -1.492 1.458 0.782", "H 1.029 0.647 -2.938", "H -1.379 -3.711 -0.118"], "intermediate 1": ["O -3.296 -0.671 1.026", "Ta -1.525 -1.237 0.416", "O -0.519 -0.659 1.967", "O -2.240 -1.354 -1.434", "N -1.002 0.875 -0.204", "Ta 0.955 1.928 -0.494", "O 0.294 3.570 -0.569", "O 0.780 1.305 -2.358", "O 1.091 1.473 1.494", "O 2.749 -0.499 0.885", "O 2.084 -0.280 -0.375", "O 0.199 -1.960 -0.410", "O 2.879 2.443 -0.576", "O -1.920 -3.065 1.083", "H 0.070 0.134 1.962", "H -1.719 -1.156 -2.224", "H -1.544 1.077 -1.048", "H 1.358 -1.010 -0.397", "H 1.262 2.203 2.107", "H -4.118 -0.708 0.517", "H 2.288 0.185 1.440", "H 0.148 -2.412 -1.264", "H 3.557 1.758 -0.480", "H -1.446 1.439 0.529", "H 0.856 0.370 -2.596", "H -1.239 -3.749 1.002"], "saddle 2": ["O -1.514 -1.548 -2.793", "Ta -1.512 -0.963 -0.956", "O -1.666 -0.239 1.099", "O -1.875 0.915 -1.276", "N 0.612 -0.246 -1.084", "Ta 2.033 0.400 0.541", "O 3.477 -0.307 -0.219", "O 1.968 2.203 -0.395", "O 2.832 1.188 2.179", "O -0.420 2.509 0.546", "O 0.070 1.415 1.372", "O -0.591 -2.447 -0.097", "O -3.344 -1.643 -0.675", "O 1.338 -1.233 1.496", "H -1.556 -0.929 1.770", "H -1.448 1.625 -0.747", "H -0.860 0.558 1.291", "H 2.260 2.270 -1.315", "H 2.255 1.679 2.783", "H 0.637 0.492 -1.794", "H 0.171 -2.222 0.489", "H -3.790 -1.592 0.182", "H -1.330 -2.436 -3.135", "H 0.402 2.679 0.006", "H 0.733 -1.095 2.239", "H 1.114 -1.032 -1.508"], "intermediate 2": ["O 1.807 2.075 -1.174", "Ta 1.743 0.104 -1.292", "O 1.319 0.169 -3.198", "O 3.657 -0.202 -1.658", "N -0.425 0.414 -0.688", "Ta -1.658 -0.353 1.017", "O -2.426 -1.095 2.681", "O -3.201 -0.917 -0.097", "O -0.966 -2.166 0.364", "O 0.235 -0.408 2.112", "O -0.480 0.863 2.143", "O 2.196 0.136 0.744", "O -2.730 1.356 0.916", "O 1.220 -1.729 -1.038", "H 1.351 0.969 -3.742", "H 4.295 -0.339 -0.942", "H -0.928 0.025 -1.494", "H -3.905 -0.258 -0.197", "H -2.336 2.112 1.375", "H -0.611 1.418 -0.738", "H 2.582 0.956 1.085", "H 1.356 2.656 -0.547", "H -2.028 -0.943 3.550", "H -1.597 -2.648 -0.189", "H 0.410 -2.005 -0.518", "H 1.120 -0.193 1.525"], "saddle 3": ["O 1.808 2.070 -1.166", "Ta 1.734 0.105 -1.306", "O 1.323 0.165 -3.212", "O 3.653 -0.194 -1.634", "N -0.425 0.419 -0.691", "Ta -1.648 -0.351 1.027", "O -2.432 -1.094 2.685", "O -3.188 -0.918 -0.096", "O -0.957 -2.167 0.371", "O 0.235 -0.411 2.101", "O -0.472 0.866 2.148", "O 2.177 0.116 0.752", "O -2.725 1.357 0.921", "O 1.208 -1.726 -1.055", "H 1.365 0.967 -3.754", "H 4.288 -0.328 -0.914", "H -0.933 0.027 -1.493", "H -3.890 -0.259 -0.198", "H -2.334 2.112 1.384", "H -0.615 1.422 -0.740", "H 2.568 0.933 1.096", "H 1.331 2.665 -0.572", "H -2.033 -0.941 3.553", "H -1.596 -2.641 -0.180", "H 0.404 -2.003 -0.525", "H 1.152 -0.190 1.495"], "intermediate 3": ["O 1.739 -1.305 -2.897", "Ta 0.629 -1.587 -1.543", "O -0.272 -3.257 -2.172", "O -0.950 -0.402 -2.087", "N 1.159 0.290 -0.388", "Ta 0.233 1.535 1.254", "O 0.505 3.101 0.091", "O -1.362 2.298 2.212", "O -1.488 1.207 -0.159", "O 1.236 2.200 2.828", "O 2.118 1.496 1.872", "O 1.863 -2.460 -0.259", "O -0.252 -0.288 2.006", "O -0.899 -2.008 0.205", "H -0.026 -3.583 -3.049", "H -0.836 0.088 -2.915", "H 1.261 0.982 -1.138", "H -1.188 2.678 3.085", "H -0.884 -0.276 2.740", "H 2.119 0.124 -0.075", "H 1.630 -2.553 0.676", "H -0.714 -1.364 0.964", "H -0.144 3.441 -0.540", "H -2.314 0.945 0.275", "H -1.825 -1.872 -0.045", "H -1.339 0.571 -0.941"], "saddle 4": ["O -3.529 0.272 1.434", "Ta -1.877 0.918 0.616", "O -1.944 -0.174 -0.992", "O -1.063 1.935 2.148", "N -0.567 -0.485 1.331", "Ta 1.834 -1.306 -0.622", "O 1.300 0.343 -1.718", "O 2.611 0.111 0.533", "O 3.569 -1.747 -1.383", "O 1.078 -2.387 -2.155", "O 0.039 -2.066 -1.148", "O -2.901 2.524 0.052", "O -0.253 1.980 -0.538", "O 1.912 -2.569 0.871", "H -1.232 -0.790 -1.280", "H -1.337 2.863 2.197", "H 0.002 -0.380 2.169", "H 2.825 0.989 0.189", "H 3.611 -2.409 -2.090", "H -0.635 -1.471 1.084", "H -2.544 3.352 -0.298", "H 0.847 0.125 -2.547", "H 0.278 2.577 0.012", "H 0.402 1.353 -1.015", "H -3.601 -0.638 1.757", "H 1.176 -2.919 1.393"], "the products' complex": ["O -2.617 -0.032 2.616", "Ta -0.694 0.067 2.240", "O -0.328 1.179 3.815", "O -0.821 1.466 0.943", "N -1.090 -1.222 0.340", "Ta 0.345 0.880 -2.728", "O -0.874 1.685 -1.688", "O 0.231 1.894 -4.409", "O 2.079 1.726 -2.307", "O 2.287 -0.339 -0.683", "O 1.157 -0.640 -1.540", "O 1.261 -0.160 1.766", "O -0.527 -1.728 3.087", "O -0.568 -0.733 -3.422", "H 0.550 1.556 3.971", "H -0.841 1.556 -0.051", "H -1.188 -2.219 0.544", "H 0.832 1.729 -5.151", "H -3.062 -0.769 3.059", "H -0.324 -1.120 -0.345", "H 1.866 -0.230 0.221", "H 2.557 1.229 -1.611", "H 1.765 -0.838 2.239", "H 0.065 -2.423 2.768", "H -0.113 -1.579 -3.537", "H -1.948 -0.935 -0.139"]}, "run_times": ["search by a learned potential (OrbMol-v2) plus a model of solvation, 3 runs (26 atoms): 684 to 831 s each on 32 vCPUs (AMD EPYC, Intel Xeon).", "convergence of saddles, with the descents to their ends, by B3LYP-D4 in C-PCM water, in PySCF, 16 runs (26 atoms): 467 to 2,923 s each on 16 vCPUs (AMD EPYC, Intel Xeon).", "relaxation of the lowest candidates by B3LYP-D4 in C-PCM water, in PySCF, 15 runs (26 atoms): 60 to 2,038 s each on 16 vCPUs (AMD EPYC, Intel Xeon).", "search by a learned potential (OrbMol-v2) plus a model of solvation, 8 runs (9 to 26 atoms): 14 to 1,756 s each on 16 vCPUs (AMD EPYC, Intel Xeon).", "vibrations by B3LYP-D4 in C-PCM water, in PySCF, 9 runs (26 atoms): 722 to 1,177 s each on 32 vCPUs (AMD EPYC, Intel Xeon).", "def2-TZVPD single points in PySCF, in four functionals in SMD water, and in ωB97M-V also in C-PCM and a vacuum, 19 runs (26 atoms): 731 to 1,534 s each on 8 vCPUs (AMD EPYC, Intel Xeon).", "relaxation of the lowest candidates by B3LYP-D4 in C-PCM water, in PySCF (14 atoms): 260 s on 8 vCPUs (AMD EPYC).", "vibrations by B3LYP-D4 in C-PCM water, in PySCF (14 atoms): 252 s on 16 vCPUs (AMD EPYC).", "relaxation of the lowest candidates by B3LYP-D4 in C-PCM water, in PySCF, 6 runs (4 to 12 atoms): 19 to 233 s each on 4 vCPUs (AMD EPYC).", "vibrations by B3LYP-D4 in C-PCM water, in PySCF, 6 runs (4 to 12 atoms): 13 to 175 s each on 4 vCPUs (AMD EPYC, Intel Xeon).", "search by a learned potential (OrbMol-v2) plus a model of solvation, with no result as it stopped with an error: 42 s on 16 vCPUs (Intel Xeon).", "def2-TZVPD single points in PySCF, in four functionals in SMD water, and in ωB97M-V also in C-PCM and a vacuum, 7 runs (4 to 14 atoms): 22 to 483 s each on 4 vCPUs (AMD EPYC, Intel Xeon).", "search by a learned potential (OrbMol-v2) plus a model of solvation, 3 runs (4 to 9 atoms): 60 to 246 s each on 4 vCPUs (AMD EPYC)."]}